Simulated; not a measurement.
{"formula": "Ta", "space_group": "Im-3m", "property": "the elastic constants, and the bulk, shear and Young's moduli", "method": {"name": "small strains, starting from the crystal as relaxed in revTPSS", "program": "VASP 6.6.1", "run_in": "revTPSS", "as_run": ["VASP strained the relaxed crystal, in revTPSS."], "in_general": "The cell is strained slightly along each independent direction, its atoms are relaxed, and the elastic constants are read from the stresses, in the ground state's own method and magnetic order. The moduli are Hill's means for a dense polycrystal at 0 K. They say how a perfect crystal gives at first, and nothing of when it yields or breaks. Our DFT code, VASP or ABINIT gives the forces and stresses, and our own scripts fit the constants to them. Outside our DFT code they also relax the atoms, and they correct VASP's stress for its cutoff."}, "notes": ["VASP strained the relaxed crystal, in revTPSS."], "values": {"bulk_modulus_in_GPa": 210, "shear_modulus_in_GPa": 72, "Young's_modulus_in_GPa": 193}, "structure": {"cell": {"a": 3.281}, "sites": [["Ta", "2a", 0, 0, 0]], "relaxed_in": "revTPSS", "starting_structure": "a measured one from the Crystallography Open Database"}, "notes_on_the_results": {"notes": ["Elastic constants in GPa (atoms relaxed under strains of about 2%): C₁₁ = 284, C₁₂ = 172, C₄₄ = 84.7.", "A polycrystal, by Hill's mean: bulk modulus 210 GPa, shear modulus 71.8 GPa, Young's modulus 193 GPa, Poisson's ratio 0.35."]}, "run_times": {"this_calculation": ["The learned potential PET-OMat, finite-difference Hessian to precondition DFT's relaxation, 2 runs (1 atom): 1 s each on 4 vCPUs (Intel Xeon).", "VASP, revTPSS relaxation in a fixed cell for the elastic constants, 2 runs (1 atom, 29×29×29 k-mesh, 1 step): 2.1 min each on 16 vCPUs (AMD EPYC).", "Together these used 68 vCPU-minutes."]}}